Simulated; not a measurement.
{"formula": "NbO2", "space_group": "P2_1/c", "property": "band gap", "method": {"name": "HSE06, without phonons or spin–orbit coupling, but for the values that name the coupling", "program": "dft", "known_error": "In our tests on 150 semiconductors to which it gave 1 to 4 eV, HSE06 missed the measured gap by 0.3 eV on average, and was up to about 1 eV too narrow in ionic ones."}, "notes": ["HSE06's band edges were sought on its k-mesh, at points where the ground state's bands lie at or near their edges, and where its own levels pointed to a narrower gap. So a place that symmetry doesn't fix is usually taken from those bands, and is only rough.", "Coordinates of k are in the reciprocal axes of the conventional cell."], "structure": {"cell": {"a": 5.663, "b": 5.284, "c": 9.724, "beta": 93.97}, "sites": [["Nb", "4e", 0.1252, 0.0908, 0.3745], ["Nb", "4e", 0.3751, 0.6614, 0.3697], ["O", "4e", 0.1078, 0.0347, 0.7721], ["O", "4e", 0.1537, 0.694, 0.0101], ["O", "4e", 0.3604, 0.1974, 0.9884], ["O", "4e", 0.4168, 0.5184, 0.7669]], "relaxed_in": "r²SCAN", "starting_structure": "a guess, made by putting other elements into another crystal's structure, and relaxing or resizing it with learned potentials"}, "values": {"band_gap_eV": 1.01, "gap_type": "indirect", "valence_top_at": "near k = (0.4, 0, −0.18)", "conduction_bottom_at": "near k = (0, 0.2, 0)", "least_direct_gap_eV": 1.17, "least_direct_gap_at": "near k = (0.2, 0.03, −0.29)", "band_gap_with_spin_orbit_eV": 1.01}, "measured": ["Measured on NbO2 (I41/a): band gap 0.88 eV."], "ground_state": {"method": "r²SCAN", "program": "dft", "energy_above_hull_meV_per_atom": 38, "band_gap_eV": 0.37, "magnetic_order": "none"}, "notes_on_the_results": {"notes": ["Spin–orbit coupling doesn't change the gap in r²SCAN on this structure, and so is taken not to change HSE06's.", "The remaining notes are on the crystal's structure and ground state.", "The crystal lies 38 meV per atom above another structure of this formula, one from the Materials Project in space group I4_1/a."]}, "run_times": {"this_property": ["HSE06 single point with band energies (24 atoms, 75 k-points, bands at 12 k-points): 57 s on 16 vCPUs (AMD EPYC).", "r²SCAN+SOC single point with band energies (24 atoms, 60 k-points, with a search for the band edges over many further k-points): 30 s on 16 vCPUs (AMD EPYC).", "Together these used 23 vCPU-minutes.", "Of these, the runs added for a study of the band edges with spin–orbit coupling (methods run: r²SCAN+SOC) used 8.0 vCPU-minutes.", "A calculation may also rest on runs that weren't added for it."]}}